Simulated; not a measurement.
{"formula": "CoAl2Cl8", "space_group": "C2/c", "property": "electric field gradients and quadrupole couplings", "method": {"name": "r²SCAN+U+rVV10 (U = 2.3 eV on Co)", "program": "dft", "known_error": "In our tests on 74 crystals, none a known magnet or with a U, 83 quadrupole couplings lay typically 10% from the measured ones, but small ones can be far off, and in four salts with nearly degenerate d orbitals Fe's Mössbauer splittings were mostly 1.6 to 3 times too large."}, "notes": ["The gradients are for atoms at rest. Vzz is the tensor's principal value of largest size. A coupling is the size of eQVzz/h, for the isotope's tabulated quadrupole moment Q (Stone, IAEA, INDC(NDS)-0833, 2021). A site's number counts its element's sites in the structure's order.", "The gradients are those of the magnetic state, whose order, uneven filling of the orbitals or slight distortion can give a site a gradient or an asymmetry that the structure's symmetry forbids. Where it makes a site's atoms differ, the largest is given. An NQR line leaves out the hyperfine field of that order, which would split it.", "The remaining notes are on the crystal's structure and ground state.", "In our tests on five chlorides and bromides, the gap in r²SCAN with a U was up to 1.5 eV too narrow.", "r²SCAN+U+rVV10 can choose the wrong magnetic order, or give one to a crystal that really has none."], "caution": "The crystal's structure or ground state is in some doubt; see the notes after the results.", "values": {"sites": {"Co": {"Vzz_1e21_V_per_m2": 8.42, "asymmetry": 0.26, "isotope": "59Co", "quadrupole_coupling_size_MHz": 85.5, "highest_NQR_line_MHz": 18.2}, "Al": {"Vzz_1e21_V_per_m2": -1.75, "asymmetry": 0.51, "isotope": "27Al", "quadrupole_coupling_size_MHz": 6.22, "highest_NQR_line_MHz": 1.78}, "Cl1": {"Vzz_1e21_V_per_m2": -10.8, "asymmetry": 0.66, "Vzz_axis": "at 89° to its shortest bond (to Al)", "isotope": "35Cl", "quadrupole_coupling_size_MHz": 21.2, "highest_NQR_line_MHz": 11.4}, "Cl2": {"Vzz_1e21_V_per_m2": 12.8, "asymmetry": 0.54, "Vzz_axis": "at 16° to its shortest bond (to Al)", "isotope": "35Cl", "quadrupole_coupling_size_MHz": 25.2, "highest_NQR_line_MHz": 13.2}, "Cl3": {"Vzz_1e21_V_per_m2": -10.7, "asymmetry": 0.66, "Vzz_axis": "at 89° to its shortest bond (to Al)", "isotope": "35Cl", "quadrupole_coupling_size_MHz": 21.2, "highest_NQR_line_MHz": 11.4}, "Cl4": {"Vzz_1e21_V_per_m2": 12.9, "asymmetry": 0.08, "Vzz_axis": "towards a neighbouring Al", "isotope": "35Cl", "quadrupole_coupling_size_MHz": 25.4, "highest_NQR_line_MHz": 12.7}}}, "structure": {"cell": {"a": 16.837, "b": 7.454, "c": 11.563, "beta": 131.39}, "sites": [["Co", "4e", 0, -0.0076, 0.25], ["Al", "8f", 0.089, 0.2528, 0.5347], ["Cl", "8f", 0.0698, 0.2318, 0.1895], ["Cl", "8f", 0.0863, 0.2475, 0.7197], ["Cl", "8f", 0.1556, 0.0084, 0.5254], ["Cl", "8f", 0.1667, 0.4863, 0.5554]], "relaxed_in": "r²SCAN+U+rVV10 (U = 2.3 eV on Co)", "starting_structure": "a calculated one from the Materials Project"}, "ground_state": {"method": "r²SCAN+U+rVV10", "program": "dft", "energy_above_hull_meV_per_atom": 28, "magnetic_order": "antiferromagnetic", "kind_of_order_is_decided_in_this_method": false}, "notes_on_the_results": {"notes": ["By Löwdin's projections, Cl1's p orbital along the axis of Vzz holds 1.92 electrons, and the two across it 1.77 each on average; Cl2's p orbital along the axis of Vzz holds 1.69 electrons, and the two across it 1.89 each on average; Cl4's p orbital along the axis of Vzz holds 1.69 electrons, and the two across it 1.90 each on average. These counts move charge from anions to cations, so they compare only between sites with like neighbours, and to about 0.03 electron. In our tests such counts followed large changes of a gradient, but not always those of about 10%.", "The remaining notes are on the crystal's structure and ground state.", "The magnetic order is undecided, since the lowest states are too close to rank with confidence.", "The electrons with a U may settle in several states, and this is the lowest that a search found in this cell."]}, "run_times": {"this_property": ["r²SCAN+U+rVV10 single point with electric field gradients (22 atoms, 75 k-points, spin-polarised): 77 s on 16 vCPUs (AMD EPYC).", "r²SCAN+U+rVV10 single point (22 atoms, 75 k-points, spin-polarised): 73 s on 16 vCPUs (AMD EPYC).", "Together these used 40 vCPU-minutes."]}}